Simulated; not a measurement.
{"formula": "LiCrGeS3", "space_group": "P2_1/m", "property": "a calculation that gave no result", "of": {"calculation": "the peeling of one layer"}, "method": {"name": "the peeling of one layer, for the crystal as relaxed in r²SCAN+rVV10", "program": "The DFT code for the ground state"}, "notes": ["The remaining notes are on the crystal's structure and ground state.", "Without a U, the gap in r²SCAN+rVV10 of a compound with moments on an open d shell can be several times too narrow.", "r²SCAN+rVV10 can choose the wrong magnetic order, or give one to a crystal that really has none."], "caution": "Some of these results are doubtful; see the notes after them.", "structure": {"cell": {"a": 5.995, "b": 3.53, "c": 10.319, "beta": 101.71}, "sites": [["Li", "2e", 0.052, 0.25, 0.1527], ["Cr", "2e", 0.5491, 0.25, 0.1432], ["Ge", "2e", 0.3589, 0.25, 0.5633], ["S", "2e", 0.2527, 0.25, 0.9479], ["S", "2e", 0.6431, 0.25, 0.7606], ["S", "2e", 0.8356, 0.25, 0.3482]], "relaxed_in": "r²SCAN+rVV10", "starting_structure": "a calculated one from the Open Quantum Materials Database"}, "ground_state": {"method": "r²SCAN+rVV10", "program": "dft", "energy_above_hull_meV_per_atom": 17, "magnetic_order": "antiferromagnetic"}, "notes_on_the_results": {"notes": ["Those differ slightly, which adds to the error of any difference between the runs, and can by itself fail a check.", "One of the crystal's layers was to be taken out into vacuum, but the free layer's band gap or moments differ so much from the crystal's that its magnetic electrons may have settled in another state, so the two energies aren't compared."]}, "run_times": {"this_calculation": ["r²SCAN+rVV10 single point (24 atoms, 56 k-points, spin-polarised): 17 s on 16 vCPUs (Intel Xeon).", "r²SCAN+rVV10 single point (12 atoms, 28 k-points, spin-polarised, cell with vacuum): 19 s on 4 vCPUs (AMD EPYC).", "r²SCAN+rVV10 single point (12 atoms, 28 k-points, spin-polarised, cell with vacuum): 59 s on 16 vCPUs (Intel Xeon).", "Together these used 22 vCPU-minutes."]}}